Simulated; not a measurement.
{"formula": "Cd5ZnO6", "space_group": "C2/m", "property": "elastic stiffness", "method": {"name": "r²SCAN, from the stresses under strains of about 1% with the atoms relaxed, at 0 K", "program": "dft", "known_error": "In our tests of r²SCAN on semiconductors and insulators without moments, the bulk modulus was typically 6% from the measured one (167 crystals), and the shear modulus 4%, mostly too high (57)."}, "notes": ["The constants are the independent ones, in Voigt's notation, with x along a and y in the plane of a and b.", "The first three moduli are a polycrystal's, as Hill's means of Reuss's and Voigt's bounds, and they give the sound speeds and the Debye temperature. The hydrostatic bulk modulus is a single crystal's, in the limit of zero pressure. The minimum conductivity is Cahill's estimate of what vibrations alone would carry in the same solid fully disordered, at high temperature, and isn't the crystal's.", "An elastically stable crystal can still have unstable vibrations.", "The remaining notes are on the crystal's structure and ground state.", "The gap of an oxide of Zn, Cd, In or tetravalent Sn in r²SCAN is often half the real one."], "values": {"bulk_modulus_GPa": 152, "shear_modulus_GPa": 54.6, "young_modulus_GPa": 146, "poisson_ratio": 0.34, "elastically_stable": true, "elastic_constants_GPa": {"C11": 231, "C12": 118, "C13": 116, "C22": 222, "C23": 112, "C33": 229, "C44": 52.8, "C55": 54.7, "C66": 54.3, "C15": 0.9, "C25": -3.9, "C35": -2.8, "C46": -3.4}, "density_g_per_cm3": 8.02, "hydrostatic_bulk_modulus_GPa": 152, "bulk_modulus_bounds_GPa": [152, 153], "shear_modulus_bounds_GPa": [54.5, 54.7], "universal_anisotropy_index": 0.02, "bulk_over_shear_modulus": 2.79, "young_moduli_along_x_y_z_GPa": [150, 145, 153], "linear_compressibilities_along_x_y_z_per_TPa": [2.05, 2.31, 2.21], "longitudinal_sound_speed_km_per_s": 5.3, "transverse_sound_speed_km_per_s": 2.61, "mean_sound_speed_km_per_s": 2.93, "debye_temperature_K": 376, "minimum_lattice_thermal_conductivity_W_per_m_K": 1.1}, "structure": {"cell": {"a": 5.679, "b": 9.861, "c": 5.672, "beta": 109.41}, "sites": [["Cd", "2a", 0, 0, 0], ["Cd", "4g", 0, 0.334, 0], ["Cd", "4h", 0, 0.1668, 0.5], ["Zn", "2d", 0, 0.5, 0.5], ["O", "4i", 0.2675, 0, 0.7306], ["O", "8j", 0.2413, 0.3411, 0.7446]], "relaxed_in": "r²SCAN", "starting_structure": "a calculated one from the Alexandria database"}, "ground_state": {"method": "r²SCAN", "program": "dft", "energy_above_hull_meV_per_atom": 43, "magnetic_order": "none"}, "run_times": {"this_property": ["r²SCAN relaxation in a fixed cell for the elastic constants, 8 runs (12 atoms, 12×12×12 k-mesh): from 91 s (3 steps) to 4.9 min (5 steps) on 16 vCPUs (AMD EPYC), summing to 23 min."]}}